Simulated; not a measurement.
{"series": "A free film of a compound in the phase polar orthorhombic (Pca2₁) with (011) faces, 12 layers of cations thick, in a 1×2 cell, at its crystal's own lattice, with 1 × (O²⁻ added on the polarisation's positive face and O²⁻ taken off on its negative one) in the cell", "what_changes": "the compound", "about": "These values are gathered from the members' own records, and the series may have further members that aren't given here. A pair of members is compared in the methods that have both. The methods disagree on it if two put it in opposite orders, each by more than any stated margin, and it's otherwise too close to tell if one is within that margin. Signs are counted likewise. A percentage is null where the mean size is within the margin. Agreement between methods doesn't show that they're right.", "quantities": [{"quantity": "the mean surface energy of its two faces, in J/m²", "methods_and_checks": ["Single points, in VASP unless another code is named, on r²SCAN+rVV10 structures that the learned potential PET-MAD searched, at 0 K with static nuclei. One-shot HSE06 is HSE06's energy and levels on r²SCAN+rVV10's orbitals, without self-consistency. It hasn't been checked against measurements. A search with twice the effort, from another seed, found a lower form, by over 0.02 J/m², in 3 of 34 films with an ending or moved ions that keep their phase. The largest gain was 0.09 J/m², or 8% of their mean surface energy. The records give the forms so found, but a film with no such start may have missed as much."], "members": [{"member": "HfO2", "note": "The bare film that its change counts from is only metastable, 0.36 J/m² over one that has left the phase, in r²SCAN+rVV10.", "r²SCAN+rVV10": 1.993, "r²SCAN": 1.739, "PBEsol": 1.614, "LDA": 1.849, "one-shot HSE06": 1.601}, {"member": "ZrO2", "note": "The bare film that its change counts from is only metastable, 0.49 J/m² over one that has left the phase, in r²SCAN+rVV10.", "r²SCAN+rVV10": 1.791, "r²SCAN": 1.559, "PBEsol": 1.462, "LDA": 1.694, "one-shot HSE06": 1.469}, {"member": "Hf0.5Zr0.5O2", "note": "The bare film that its change counts from lies on another cut of the crystal, so that change includes rearranging the film from one cut to the other. The bare film that its change counts from is only metastable, 0.46 J/m² over one that has left the phase, in r²SCAN+rVV10.", "r²SCAN+rVV10": 1.887, "r²SCAN": 1.643, "PBEsol": 1.534, "LDA": 1.769, "one-shot HSE06": 1.53}], "agreement": {"margin": 0.02, "all methods": {"on_each_member's_sign": {"agree": 3, "disagree": 0}, "on_each_pair's_order": {"agree": 3, "disagree": 0}}, "r²SCAN against r²SCAN+rVV10": {"on_each_member's_sign": {"agree": 3, "disagree": 0}, "on_each_pair's_order": {"agree": 3, "disagree": 0}, "mean_difference": -0.243, "mean_absolute_difference_as_percent_of_the_mean_size": 12.9, "mean_absolute_difference_in_changes_between_members_as_percent_of_their_mean_size": 10.9}, "PBEsol against r²SCAN+rVV10": {"on_each_member's_sign": {"agree": 3, "disagree": 0}, "on_each_pair's_order": {"agree": 3, "disagree": 0}, "mean_difference": -0.354, "mean_absolute_difference_as_percent_of_the_mean_size": 18.7, "mean_absolute_difference_in_changes_between_members_as_percent_of_their_mean_size": 24.8}, "LDA against r²SCAN+rVV10": {"on_each_member's_sign": {"agree": 3, "disagree": 0}, "on_each_pair's_order": {"agree": 3, "disagree": 0}, "mean_difference": -0.12, "mean_absolute_difference_as_percent_of_the_mean_size": 6.3, "mean_absolute_difference_in_changes_between_members_as_percent_of_their_mean_size": 23.3}, "one-shot HSE06 against r²SCAN+rVV10": {"on_each_member's_sign": {"agree": 3, "disagree": 0}, "on_each_pair's_order": {"agree": 3, "disagree": 0}, "mean_difference": -0.357, "mean_absolute_difference_as_percent_of_the_mean_size": 18.9, "mean_absolute_difference_in_changes_between_members_as_percent_of_their_mean_size": 34.7}}}, {"quantity": "the film's energy over the compound's usual crystal, in meV per cation", "methods_and_checks": ["Single points, in VASP unless another code is named, on r²SCAN+rVV10 structures that the learned potential PET-MAD searched, at 0 K with static nuclei. One-shot HSE06 is HSE06's energy and levels on r²SCAN+rVV10's orbitals, without self-consistency. It hasn't been checked against measurements. A search with twice the effort, from another seed, found a lower form, by over 0.02 J/m², in 3 of 34 films with an ending or moved ions that keep their phase. The largest gain was 0.09 J/m², or 8% of their mean surface energy. The records give the forms so found, but a film with no such start may have missed as much."], "members": [{"member": "HfO2", "note": "The bare film that its change counts from is only metastable, 0.36 J/m² over one that has left the phase, in r²SCAN+rVV10.", "r²SCAN+rVV10": 429.7, "r²SCAN": 397.5, "PBEsol": 371.8, "LDA": 405.8, "one-shot HSE06": 381.2}, {"member": "ZrO2", "note": "The bare film that its change counts from is only metastable, 0.49 J/m² over one that has left the phase, in r²SCAN+rVV10.", "r²SCAN+rVV10": 387.2, "r²SCAN": 356.7, "PBEsol": 339.9, "LDA": 373.5, "one-shot HSE06": 351.4}, {"member": "Hf0.5Zr0.5O2", "note": "The bare film that its change counts from lies on another cut of the crystal, so that change includes rearranging the film from one cut to the other. The bare film that its change counts from is only metastable, 0.46 J/m² over one that has left the phase, in r²SCAN+rVV10.", "r²SCAN+rVV10": 406.5, "r²SCAN": 375.0, "PBEsol": 354.3, "LDA": 388.2, "one-shot HSE06": 364.3}], "agreement": {"margin": 3.0, "all methods": {"on_each_member's_sign": {"agree": 3, "disagree": 0}, "on_each_pair's_order": {"agree": 3, "disagree": 0}}, "r²SCAN against r²SCAN+rVV10": {"on_each_member's_sign": {"agree": 3, "disagree": 0}, "on_each_pair's_order": {"agree": 3, "disagree": 0}, "mean_difference": -31.4, "mean_absolute_difference_as_percent_of_the_mean_size": 7.7, "mean_absolute_difference_in_changes_between_members_as_percent_of_their_mean_size": 4.0}, "PBEsol against r²SCAN+rVV10": {"on_each_member's_sign": {"agree": 3, "disagree": 0}, "on_each_pair's_order": {"agree": 3, "disagree": 0}, "mean_difference": -52.5, "mean_absolute_difference_as_percent_of_the_mean_size": 12.9, "mean_absolute_difference_in_changes_between_members_as_percent_of_their_mean_size": 24.9}, "LDA against r²SCAN+rVV10": {"on_each_member's_sign": {"agree": 3, "disagree": 0}, "on_each_pair's_order": {"agree": 3, "disagree": 0}, "mean_difference": -18.6, "mean_absolute_difference_as_percent_of_the_mean_size": 4.6, "mean_absolute_difference_in_changes_between_members_as_percent_of_their_mean_size": 24.0}, "one-shot HSE06 against r²SCAN+rVV10": {"on_each_member's_sign": {"agree": 3, "disagree": 0}, "on_each_pair's_order": {"agree": 3, "disagree": 0}, "mean_difference": -42.2, "mean_absolute_difference_as_percent_of_the_mean_size": 10.3, "mean_absolute_difference_in_changes_between_members_as_percent_of_their_mean_size": 29.9}}}, {"quantity": "the film's gap, in eV", "methods_and_checks": ["Single points, in VASP unless another code is named, on r²SCAN+rVV10 structures that the learned potential PET-MAD searched, at 0 K with static nuclei. One-shot HSE06 is HSE06's energy and levels on r²SCAN+rVV10's orbitals, without self-consistency. The crystals' ionisation energies in HSE06, one-shot or self-consistent, against 9 from photoemission on oxides and GaN: 7% off on average (our mark is 10%), and 3 are too large in size; the changes between them are 71% off (mark 50%), and 24 of 27 go the right way. This missed our marks. A search with twice the effort, from another seed, found a lower form, by over 0.02 J/m², in 3 of 34 films with an ending or moved ions that keep their phase. The largest gain was 0.09 J/m², or 8% of their mean surface energy. The records give the forms so found, but a film with no such start may have missed as much. One-shot gaps are wider than self-consistent ones by 10% in TiO2, 32% in CeO2, and within 5% of them in our other compounds that had both."], "members": [{"member": "HfO2", "note": "The bare film that its change counts from is only metastable, 0.36 J/m² over one that has left the phase, in r²SCAN+rVV10.", "r²SCAN+rVV10": 3.57, "one-shot HSE06": 4.69}, {"member": "ZrO2", "note": "The bare film that its change counts from is only metastable, 0.49 J/m² over one that has left the phase, in r²SCAN+rVV10.", "r²SCAN+rVV10": 3.41, "one-shot HSE06": 4.58}, {"member": "Hf0.5Zr0.5O2", "note": "The bare film that its change counts from lies on another cut of the crystal, so that change includes rearranging the film from one cut to the other. The bare film that its change counts from is only metastable, 0.46 J/m² over one that has left the phase, in r²SCAN+rVV10.", "r²SCAN+rVV10": 3.48, "one-shot HSE06": 4.65}], "agreement": {"margin": 0.05, "one-shot HSE06 against r²SCAN+rVV10": {"on_each_member's_sign": {"agree": 3, "disagree": 0}, "on_each_pair's_order": {"agree": 2, "disagree": 0, "too_close_to_tell": 1}, "mean_difference": 1.15, "mean_absolute_difference_as_percent_of_the_mean_size": 33.1, "mean_absolute_difference_in_changes_between_members_as_percent_of_their_mean_size": 31.2}}}, {"quantity": "the crystal's ionisation energy through the film's faces, as their mean, in eV", "methods_and_checks": ["Single points, in VASP unless another code is named, on r²SCAN+rVV10 structures that the learned potential PET-MAD searched, at 0 K with static nuclei. One-shot HSE06 is HSE06's energy and levels on r²SCAN+rVV10's orbitals, without self-consistency. The crystals' ionisation energies in HSE06, one-shot or self-consistent, against 9 from photoemission on oxides and GaN: 7% off on average (our mark is 10%), and 3 are too large in size; the changes between them are 71% off (mark 50%), and 24 of 27 go the right way. This missed our marks. A search with twice the effort, from another seed, found a lower form, by over 0.02 J/m², in 3 of 34 films with an ending or moved ions that keep their phase. The largest gain was 0.09 J/m², or 8% of their mean surface energy. The records give the forms so found, but a film with no such start may have missed as much. One-shot gaps are wider than self-consistent ones by 10% in TiO2, 32% in CeO2, and within 5% of them in our other compounds that had both."], "members": [{"member": "HfO2", "note": "The bare film that its change counts from is only metastable, 0.36 J/m² over one that has left the phase, in r²SCAN+rVV10.", "r²SCAN+rVV10": 6.46, "one-shot HSE06": 7.21}, {"member": "ZrO2", "note": "The bare film that its change counts from is only metastable, 0.49 J/m² over one that has left the phase, in r²SCAN+rVV10.", "r²SCAN+rVV10": 6.31, "one-shot HSE06": 7.05}, {"member": "Hf0.5Zr0.5O2", "note": "The bare film that its change counts from lies on another cut of the crystal, so that change includes rearranging the film from one cut to the other. The bare film that its change counts from is only metastable, 0.46 J/m² over one that has left the phase, in r²SCAN+rVV10.", "r²SCAN+rVV10": 6.37, "one-shot HSE06": 7.12}], "agreement": {"margin": 0.05, "one-shot HSE06 against r²SCAN+rVV10": {"on_each_member's_sign": {"agree": 3, "disagree": 0}, "on_each_pair's_order": {"agree": 3, "disagree": 0}, "mean_difference": 0.747, "mean_absolute_difference_as_percent_of_the_mean_size": 11.7, "mean_absolute_difference_in_changes_between_members_as_percent_of_their_mean_size": 6.7}}}, {"quantity": "the energy of the change from the bare film, in eV for each pair of charges", "methods_and_checks": ["Single points, in VASP unless another code is named, on r²SCAN+rVV10 structures that the learned potential PET-MAD searched, at 0 K with static nuclei. One-shot HSE06 is HSE06's energy and levels on r²SCAN+rVV10's orbitals, without self-consistency. It hasn't been checked against measurements. A search with twice the effort, from another seed, found a lower form, by over 0.02 J/m², in 3 of 34 films with an ending or moved ions that keep their phase. The largest gain was 0.09 J/m², or 8% of their mean surface energy. The records give the forms so found, but a film with no such start may have missed as much."], "members": [{"member": "HfO2", "note": "The bare film that its change counts from is only metastable, 0.36 J/m² over one that has left the phase, in r²SCAN+rVV10.", "r²SCAN+rVV10": -3.017, "r²SCAN": -2.831, "PBEsol": -2.808, "LDA": -2.76, "one-shot HSE06": -2.527}, {"member": "ZrO2", "note": "The bare film that its change counts from is only metastable, 0.49 J/m² over one that has left the phase, in r²SCAN+rVV10.", "r²SCAN+rVV10": -3.42, "r²SCAN": -3.237, "PBEsol": -3.126, "LDA": -3.283, "one-shot HSE06": -2.912}, {"member": "Hf0.5Zr0.5O2", "note": "The bare film that its change counts from lies on another cut of the crystal, so that change includes rearranging the film from one cut to the other. The bare film that its change counts from is only metastable, 0.46 J/m² over one that has left the phase, in r²SCAN+rVV10.", "r²SCAN+rVV10": -3.611, "r²SCAN": -3.395, "PBEsol": -3.367, "LDA": -3.495, "one-shot HSE06": -3.017}], "agreement": {"margin": 0.03, "all methods": {"on_each_member's_sign": {"agree": 3, "disagree": 0}, "on_each_pair's_order": {"agree": 3, "disagree": 0}}, "r²SCAN against r²SCAN+rVV10": {"on_each_member's_sign": {"agree": 3, "disagree": 0}, "on_each_pair's_order": {"agree": 3, "disagree": 0}, "mean_difference": 0.195, "mean_absolute_difference_as_percent_of_the_mean_size": 5.8, "mean_absolute_difference_in_changes_between_members_as_percent_of_their_mean_size": 5.6}, "PBEsol against r²SCAN+rVV10": {"on_each_member's_sign": {"agree": 3, "disagree": 0}, "on_each_pair's_order": {"agree": 3, "disagree": 0}, "mean_difference": 0.249, "mean_absolute_difference_as_percent_of_the_mean_size": 7.4, "mean_absolute_difference_in_changes_between_members_as_percent_of_their_mean_size": 14.3}, "LDA against r²SCAN+rVV10": {"on_each_member's_sign": {"agree": 3, "disagree": 0}, "on_each_pair's_order": {"agree": 3, "disagree": 0}, "mean_difference": 0.17, "mean_absolute_difference_as_percent_of_the_mean_size": 5.1, "mean_absolute_difference_in_changes_between_members_as_percent_of_their_mean_size": 23.7}, "one-shot HSE06 against r²SCAN+rVV10": {"on_each_member's_sign": {"agree": 3, "disagree": 0}, "on_each_pair's_order": {"agree": 3, "disagree": 0}, "mean_difference": 0.531, "mean_absolute_difference_as_percent_of_the_mean_size": 15.8, "mean_absolute_difference_in_changes_between_members_as_percent_of_their_mean_size": 17.5}}}, {"quantity": "the mean surface stress, in N/m", "methods_and_checks": ["Single points, in VASP unless another code is named, on r²SCAN+rVV10 structures that the learned potential PET-MAD searched, at 0 K with static nuclei. One-shot HSE06 is HSE06's energy and levels on r²SCAN+rVV10's orbitals, without self-consistency. It hasn't been checked against measurements. A search with twice the effort, from another seed, found a lower form, by over 0.02 J/m², in 3 of 34 films with an ending or moved ions that keep their phase. The largest gain was 0.09 J/m², or 8% of their mean surface energy. The records give the forms so found, but a film with no such start may have missed as much."], "members": [{"member": "HfO2", "note": "The bare film that its change counts from is only metastable, 0.36 J/m² over one that has left the phase, in r²SCAN+rVV10.", "r²SCAN+rVV10": 2.58}, {"member": "ZrO2", "note": "The bare film that its change counts from is only metastable, 0.49 J/m² over one that has left the phase, in r²SCAN+rVV10.", "r²SCAN+rVV10": 2.37}, {"member": "Hf0.5Zr0.5O2", "note": "The bare film that its change counts from lies on another cut of the crystal, so that change includes rearranging the film from one cut to the other. The bare film that its change counts from is only metastable, 0.46 J/m² over one that has left the phase, in r²SCAN+rVV10.", "r²SCAN+rVV10": 2.47}]}, {"quantity": "the vacuum's level beside the polarisation's negative face, over that beside its positive one, in eV", "methods_and_checks": ["Single points, in VASP unless another code is named, on r²SCAN+rVV10 structures that the learned potential PET-MAD searched, at 0 K with static nuclei. One-shot HSE06 is HSE06's energy and levels on r²SCAN+rVV10's orbitals, without self-consistency. It hasn't been checked against measurements. A search with twice the effort, from another seed, found a lower form, by over 0.02 J/m², in 3 of 34 films with an ending or moved ions that keep their phase. The largest gain was 0.09 J/m², or 8% of their mean surface energy. The records give the forms so found, but a film with no such start may have missed as much."], "members": [{"member": "HfO2", "note": "The bare film that its change counts from is only metastable, 0.36 J/m² over one that has left the phase, in r²SCAN+rVV10.", "r²SCAN+rVV10": 0.02, "r²SCAN": 0.02, "PBEsol": 0.03, "LDA": 0.05}, {"member": "ZrO2", "note": "The bare film that its change counts from is only metastable, 0.49 J/m² over one that has left the phase, in r²SCAN+rVV10.", "r²SCAN+rVV10": 0.09, "r²SCAN": 0.09, "PBEsol": 0.1, "LDA": 0.11}, {"member": "Hf0.5Zr0.5O2", "note": "The bare film that its change counts from lies on another cut of the crystal, so that change includes rearranging the film from one cut to the other. The bare film that its change counts from is only metastable, 0.46 J/m² over one that has left the phase, in r²SCAN+rVV10.", "r²SCAN+rVV10": 0.01, "r²SCAN": 0.01, "PBEsol": 0.02, "LDA": 0.03}], "agreement": {"margin": 0.05, "all methods": {"on_each_member's_sign": {"agree": 1, "disagree": 0, "too_close_to_tell": 2}, "on_each_pair's_order": {"agree": 2, "disagree": 0, "too_close_to_tell": 1}}, "r²SCAN against r²SCAN+rVV10": {"on_each_member's_sign": {"agree": 1, "disagree": 0, "too_close_to_tell": 2}, "on_each_pair's_order": {"agree": 2, "disagree": 0, "too_close_to_tell": 1}, "mean_difference": 0.0, "mean_absolute_difference_as_percent_of_the_mean_size": null, "mean_absolute_difference_in_changes_between_members_as_percent_of_their_mean_size": 0.0}, "PBEsol against r²SCAN+rVV10": {"on_each_member's_sign": {"agree": 1, "disagree": 0, "too_close_to_tell": 2}, "on_each_pair's_order": {"agree": 2, "disagree": 0, "too_close_to_tell": 1}, "mean_difference": 0.01, "mean_absolute_difference_as_percent_of_the_mean_size": null, "mean_absolute_difference_in_changes_between_members_as_percent_of_their_mean_size": 0.0}, "LDA against r²SCAN+rVV10": {"on_each_member's_sign": {"agree": 1, "disagree": 0, "too_close_to_tell": 2}, "on_each_pair's_order": {"agree": 2, "disagree": 0, "too_close_to_tell": 1}, "mean_difference": 0.0233, "mean_absolute_difference_as_percent_of_the_mean_size": null, "mean_absolute_difference_in_changes_between_members_as_percent_of_their_mean_size": 12.5}}}, {"quantity": "the polar shift in the film's middle, as a percentage of the crystal's", "methods_and_checks": ["Single points, in VASP unless another code is named, on r²SCAN+rVV10 structures that the learned potential PET-MAD searched, at 0 K with static nuclei. One-shot HSE06 is HSE06's energy and levels on r²SCAN+rVV10's orbitals, without self-consistency. It hasn't been checked against measurements. A search with twice the effort, from another seed, found a lower form, by over 0.02 J/m², in 3 of 34 films with an ending or moved ions that keep their phase. The largest gain was 0.09 J/m², or 8% of their mean surface energy. The records give the forms so found, but a film with no such start may have missed as much."], "members": [{"member": "HfO2", "note": "The bare film that its change counts from is only metastable, 0.36 J/m² over one that has left the phase, in r²SCAN+rVV10.", "r²SCAN+rVV10": 105.0}, {"member": "ZrO2", "note": "The bare film that its change counts from is only metastable, 0.49 J/m² over one that has left the phase, in r²SCAN+rVV10.", "r²SCAN+rVV10": 105.0}, {"member": "Hf0.5Zr0.5O2", "note": "The bare film that its change counts from lies on another cut of the crystal, so that change includes rearranging the film from one cut to the other. The bare film that its change counts from is only metastable, 0.46 J/m² over one that has left the phase, in r²SCAN+rVV10.", "r²SCAN+rVV10": 105.0}]}]}